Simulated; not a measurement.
{"formula": "Ta3O6N", "space_group": "Cm", "property": "phonon spectrum", "method": {"name": "harmonic phonons by finite displacements in r²SCAN", "program": "Our DFT code for the forces and phonopy 4.13 for the interpolation, with our own scripts for the force constants and sums", "known_error": "In our tests of r²SCAN, 11 of 136 crystals with a measured structure had an imaginary mode, and in 7 crystals whose lowest mode was at 20i to 73i cm⁻¹, VASP's lay within 9 cm⁻¹ of it."}, "notes": ["The force constants are from frozen waves at 6 distinct wavevectors, on a superlattice that is at least 7 Å across. One 10.5 Å across wasn't run, since it might have passed our limits on one calculation's memory, time or number of runs.", "The LO–TO splitting is from Born charges and ε∞ found by perturbation theory in our DFT code with r²SCAN.", "The zone's boundary is listed only where a wave doubles the cell.", "The dispersion's lines are in the reciprocal axes of the conventional cell, and run from Γ up to the wave that doubles the primitive cell. A point with * is interpolated, which is least sure for the lowest branches, and can make a real mode imaginary. At ζ = 0 the longitudinal modes have their shift for that direction. On a superlattice under 10 Å across, a low mode with * can be off by half or more, as one was in our test of HfVGe.", "A negative frequency is an imaginary one.", "Wavevectors q are in the reciprocal axes of the conventional cell.", "The values leave out spin–orbit coupling.", "The remaining notes are on the crystal's structure and ground state.", "The gap in r²SCAN is typically 20 to 30% too narrow, by our tests."], "caution": "Some of these results are doubtful; see the notes after them.", "structure": {"cell": {"a": 20.724, "b": 3.855, "c": 11.924, "beta": 120}, "sites": [["Ta", "2a", 0, 0, 0], ["Ta", "2a", 0.0238, 0, 0.7457], ["Ta", "2a", 0.1027, 0, 0.3717], ["Ta", "2a", 0.2098, 0, 0.7411], ["Ta", "2a", 0.6284, 0, 0.0036], ["Ta", "2a", 0.7354, 0, 0.3705], ["Ta", "2a", 0.8113, 0, 0.0002], ["Ta", "2a", 0.8391, 0, 0.7391], ["Ta", "2a", 0.9199, 0, 0.373], ["O", "2a", 0.0184, 0, 0.3846], ["O", "2a", 0.0474, 0, 0.1844], ["O", "2a", 0.1269, 0, 0.7587], ["O", "2a", 0.1661, 0, 0.5629], ["O", "2a", 0.2104, 0, 0.37], ["O", "2a", 0.2946, 0, 0.9596], ["O", "2a", 0.3216, 0, 0.7477], ["O", "2a", 0.4187, 0, 0.3721], ["O", "2a", 0.5175, 0, 0.0019], ["O", "2a", 0.5477, 0, 0.7915], ["O", "2a", 0.6287, 0, 0.3742], ["O", "2a", 0.6715, 0, 0.1816], ["O", "2a", 0.7153, 0, 0.9959], ["O", "2a", 0.7904, 0, 0.559], ["O", "2a", 0.8199, 0, 0.3586], ["O", "2a", 0.8718, 0, 0.1776], ["O", "2a", 0.8957, 0, 0.9591], ["O", "2a", 0.9689, 0, 0.5671], ["N", "2a", 0.0923, 0, 0.969], ["N", "2a", 0.7481, 0, 0.7832], ["N", "2a", 0.9438, 0, 0.7915]], "relaxed_in": "r²SCAN", "starting_structure": "a calculated one from the Materials Project"}, "values": {"has_imaginary_modes": true, "most_imaginary_frequency_cm-1": -35, "most_imaginary_at": "Γ", "highest_frequency_cm-1": 1041, "optical_frequencies_at_gamma_cm-1": [-35, 44, 51, 60, 68, 82, 84, 84, 92, 98, 117, 121, 130, 131, 144, 150, 153, 171, 176, 186, 189, 197, 201, 201, 206, 209, 214, 215, 221, 226, 228, 231, 231, 233, 241, 251, 258, 264, 264, 265, 266, 273, 275, 277, 283, 283, 292, 299, 308, 321, 322, 328, 340, 342, 373, 379, 394, 429, 436, 449, 476, 481, 494, 504, 506, 507, 516, 522, 544, 575, 591, 596, 646, 654, 690, 702, 722, 724, 725, 778, 781, 832, 912, 942, 996, 998, 1039], "frequencies_at_zone_boundary_cm-1": {"q = (0, 0, 1/2)": [-34, 35, 35, 37, 40, 52, 56, 73, 80, 86, 87, 97, 98, 106, 118, 121, 138, 150, 151, 157, 162, 171, 180, 188, 193, 201, 202, 211, 213, 213, 217, 228, 231, 233, 236, 237, 247, 250, 253, 259, 262, 265, 266, 267, 269, 271, 280, 288, 289, 293, 307, 308, 322, 328, 343, 346, 364, 368, 390, 412, 421, 449, 449, 475, 493, 495, 506, 508, 514, 515, 523, 589, 591, 596, 605, 644, 646, 687, 698, 722, 725, 726, 777, 821, 921, 939, 987, 990, 1001, 1041], "q = (1, 0, 1/2)": [-33, 40, 48, 51, 58, 59, 79, 82, 87, 87, 102, 108, 109, 117, 118, 121, 126, 131, 146, 154, 160, 164, 173, 184, 191, 194, 205, 208, 212, 215, 222, 223, 230, 233, 241, 242, 247, 257, 257, 258, 264, 265, 266, 268, 269, 271, 282, 284, 289, 305, 312, 322, 323, 330, 338, 346, 354, 372, 382, 401, 428, 435, 451, 474, 486, 494, 505, 508, 515, 517, 536, 562, 592, 596, 605, 646, 664, 692, 706, 721, 722, 725, 785, 845, 879, 935, 984, 998, 1018, 1030], "q = (1, 0, 0)": [-33, 41, 48, 58, 61, 64, 68, 79, 84, 90, 96, 108, 112, 117, 120, 121, 126, 129, 150, 154, 154, 166, 176, 181, 186, 195, 197, 214, 214, 217, 223, 226, 228, 235, 237, 240, 245, 247, 253, 255, 262, 265, 266, 272, 276, 276, 280, 282, 289, 298, 308, 319, 321, 328, 338, 340, 370, 373, 392, 405, 417, 435, 464, 475, 490, 493, 505, 508, 512, 515, 538, 555, 592, 596, 613, 646, 652, 687, 704, 722, 724, 725, 785, 862, 874, 929, 977, 1008, 1019, 1030], "q = (1/2, 1/2, 0)": [64, 72, 78, 80, 85, 100, 104, 115, 121, 132, 138, 145, 145, 154, 160, 162, 169, 177, 180, 182, 186, 189, 193, 195, 199, 206, 211, 218, 220, 228, 229, 237, 241, 248, 254, 258, 263, 270, 273, 275, 281, 285, 287, 291, 308, 316, 327, 332, 343, 346, 351, 352, 358, 369, 375, 377, 385, 395, 397, 400, 405, 411, 413, 432, 440, 464, 476, 506, 516, 619, 645, 655, 659, 667, 669, 688, 696, 704, 712, 716, 733, 863, 886, 891, 919, 947, 960, 965, 981, 1038], "q = (1/2, 1/2, 1/2)": [72, 74, 81, 82, 88, 98, 101, 113, 118, 129, 136, 141, 149, 157, 159, 164, 168, 174, 176, 183, 185, 191, 194, 195, 199, 206, 207, 212, 225, 228, 233, 238, 247, 250, 254, 261, 267, 270, 273, 276, 279, 287, 291, 293, 305, 317, 322, 330, 334, 344, 356, 358, 360, 364, 370, 378, 388, 394, 396, 400, 406, 411, 412, 432, 439, 464, 479, 506, 517, 619, 644, 655, 659, 667, 669, 690, 698, 701, 713, 716, 733, 856, 888, 908, 914, 944, 954, 965, 984, 1038]}, "dispersion_cm-1": {"(ζ, 0, 0)": {"ζ = 0": [-35, 0, 0, 0, 44, 51, 60, 68, 82, 84, 85, 92, 99, 117, 121, 130, 131, 145, 150, 154, 171, 177, 186, 195, 198, 201, 204, 206, 212, 215, 217, 223, 227, 228, 231, 231, 241, 244, 254, 262, 263, 265, 265, 270, 273, 277, 283, 283, 293, 297, 301, 308, 321, 327, 339, 341, 373, 377, 382, 395, 429, 437, 468, 476, 485, 494, 504, 507, 508, 516, 544, 569, 591, 596, 606, 646, 654, 691, 702, 722, 724, 725, 778, 826, 891, 942, 980, 997, 1008, 1039], "ζ = 1/2*": [-34, 24, 31, 50, 57, 57, 67, 76, 81, 81, 84, 94, 104, 116, 117, 121, 137, 146, 152, 157, 163, 172, 178, 185, 192, 197, 198, 209, 216, 218, 221, 224, 226, 231, 234, 236, 243, 248, 252, 259, 263, 264, 266, 272, 273, 276, 283, 283, 291, 297, 305, 315, 321, 324, 339, 342, 370, 376, 387, 399, 422, 437, 466, 476, 488, 493, 505, 508, 509, 515, 541, 562, 591, 596, 610, 646, 653, 689, 704, 722, 724, 725, 783, 839, 887, 936, 978, 1005, 1009, 1037], "ζ = 1": [-33, 41, 48, 58, 61, 64, 68, 79, 84, 90, 96, 108, 112, 117, 120, 121, 126, 129, 150, 154, 154, 166, 176, 181, 186, 195, 197, 214, 214, 217, 223, 226, 228, 235, 237, 240, 245, 247, 253, 255, 262, 265, 266, 272, 276, 276, 280, 282, 289, 298, 308, 319, 321, 328, 338, 340, 370, 373, 392, 405, 417, 435, 464, 475, 490, 493, 505, 508, 512, 515, 538, 555, 592, 596, 613, 646, 652, 687, 704, 722, 724, 725, 785, 862, 874, 929, 977, 1008, 1019, 1030]}, "(0, ζ, 0)": {"ζ = 0": [0, 0, 0, 20, 44, 51, 60, 68, 83, 84, 85, 92, 99, 117, 121, 130, 131, 144, 153, 156, 171, 176, 186, 189, 197, 201, 206, 209, 214, 214, 216, 221, 227, 229, 231, 233, 238, 251, 258, 263, 264, 265, 266, 273, 275, 277, 283, 283, 293, 299, 303, 308, 322, 328, 332, 340, 342, 373, 379, 394, 429, 436, 449, 476, 481, 494, 505, 506, 508, 522, 544, 575, 591, 595, 646, 654, 690, 702, 722, 724, 725, 778, 781, 832, 856, 912, 942, 996, 998, 1039], "ζ = 1/2*": [64, 72, 78, 79, 85, 103, 104, 115, 118, 134, 140, 143, 147, 151, 159, 160, 168, 177, 179, 183, 185, 188, 195, 198, 203, 209, 211, 216, 218, 224, 231, 237, 239, 246, 254, 257, 264, 269, 272, 278, 282, 285, 287, 290, 307, 323, 327, 332, 335, 348, 349, 356, 361, 365, 374, 379, 383, 395, 396, 401, 405, 411, 413, 432, 441, 464, 476, 506, 516, 619, 645, 655, 660, 667, 669, 688, 696, 704, 712, 716, 733, 863, 886, 891, 919, 947, 960, 965, 981, 1038], "ζ = 1": [-33, 41, 48, 58, 61, 64, 68, 79, 84, 90, 96, 108, 112, 117, 120, 121, 126, 129, 150, 154, 154, 166, 176, 181, 186, 195, 197, 214, 214, 217, 223, 226, 228, 235, 237, 240, 245, 247, 253, 255, 262, 265, 266, 272, 276, 276, 280, 282, 289, 298, 308, 319, 321, 328, 338, 340, 370, 373, 392, 405, 417, 435, 464, 475, 490, 493, 505, 508, 512, 515, 538, 555, 592, 596, 613, 646, 652, 687, 704, 722, 724, 725, 785, 862, 874, 929, 977, 1008, 1019, 1030]}, "(0, 0, ζ)": {"ζ = 0": [-35, 0, 0, 0, 44, 51, 60, 68, 82, 84, 85, 92, 99, 117, 121, 131, 132, 145, 150, 153, 171, 177, 186, 197, 200, 201, 206, 208, 212, 215, 221, 225, 227, 228, 231, 233, 241, 246, 255, 260, 263, 265, 266, 273, 275, 277, 283, 283, 292, 296, 306, 312, 321, 327, 340, 342, 368, 377, 385, 405, 429, 436, 456, 477, 494, 494, 504, 507, 512, 516, 525, 574, 591, 596, 602, 646, 656, 691, 702, 722, 724, 725, 780, 832, 912, 941, 980, 998, 1003, 1039], "ζ = 1/4*": [-35, 21, 21, 43, 48, 54, 56, 63, 81, 82, 86, 89, 99, 116, 117, 121, 140, 149, 150, 160, 167, 171, 180, 191, 196, 201, 205, 210, 212, 215, 223, 226, 229, 231, 233, 235, 242, 245, 254, 259, 263, 265, 266, 269, 273, 274, 282, 286, 291, 294, 307, 309, 321, 328, 341, 345, 366, 371, 389, 407, 425, 442, 454, 476, 493, 494, 505, 508, 513, 515, 524, 581, 591, 596, 603, 646, 651, 689, 700, 722, 725, 725, 778, 826, 916, 940, 982, 996, 1001, 1040], "ζ = 1/2": [-34, 35, 35, 37, 40, 52, 56, 73, 80, 86, 87, 97, 98, 106, 118, 121, 138, 150, 151, 157, 162, 171, 180, 188, 193, 201, 202, 211, 213, 213, 217, 228, 231, 233, 236, 237, 247, 250, 253, 259, 262, 265, 266, 267, 269, 271, 280, 288, 289, 293, 307, 308, 322, 328, 343, 346, 364, 368, 390, 412, 421, 449, 449, 475, 493, 495, 506, 508, 514, 515, 523, 589, 591, 596, 605, 644, 646, 687, 698, 722, 725, 726, 777, 821, 921, 939, 987, 990, 1001, 1041]}}, "density_of_states": {"bin_width_cm-1": 100, "percent_of_modes": [8, 20, 24, 15, 7, 5, 8, 5, 3, 5, 1], "percent_imaginary": 0.1}, "mean_frequency_cm-1": null, "zero_point_energy_meV_per_atom": null, "vibrational_entropy_J_per_K_mol_atoms": null, "isochoric_heat_capacity_J_per_K_mol_atoms": null}, "ground_state": {"method": "r²SCAN", "program": "our DFT code", "energy_above_hull_meV_per_atom": 9, "magnetic_order": "none"}, "notes_on_the_results": {"notes": ["There are imaginary modes at 4 of the 6 wavevectors that were calculated. The lowest calculated mode is 35i cm⁻¹ at Γ. It has 98% of its kinetic energy on Ta, and moves the atoms mostly along b. Ta moves furthest. So the crystal would distort at 0 K, unless zero-point motion prevents it. Heat can make such a structure stable, which harmonic phonons can't show.", "The optical frequencies at Γ are without the shift of the longitudinal modes, which takes none above the highest.", "The sums over the modes don't count as values, since they need every mode to be real. With every imaginary mode taken as a real one of the same size, the sums over the zone give a mean frequency of 375 cm⁻¹, a zero-point energy of 69.7 meV per atom, and at 298 K an entropy of 20.0 and a heat capacity of 18.7 J/(K·mol of atoms)."]}, "run_times": {"this_property": ["Our DFT code, r²SCAN single point, 481 runs: from 13 s (30 atoms, 64 k-points) to 59 s (60 atoms, 32 k-points) on 16 vCPUs, summing to 4.7 h.", "Our DFT code, r²SCAN DFPT permittivity and Born charges with their ground state (30 atoms, 40 k-points, further k-points of its own for the field's response): 4 s on one H100 GPU.", "phonopy, phonon spectrum and thermal properties from given force constants (30 atoms): 14 s on 4 vCPUs (AMD EPYC).", "phonopy, phonon density of states from given force constants (30 atoms): 7 s on 4 vCPUs (AMD EPYC).", "phonopy, phonon dispersion from given force constants (30 atoms): 2 s on 4 vCPUs (AMD EPYC).", "Together these used 76 vCPU-hours and 4 s of an H100."]}}